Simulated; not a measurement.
{"material": "amorphous SiO₂/largely crystalline HfO₂ with an oxide layer of 50% P and 50% Yb, at 3.6×10¹⁴ cations/cm²", "family": "thinner and thicker dipole layers between amorphous silica and largely crystalline hafnia", "design": {"dopant": "P", "codopant": "Yb", "share": 50, "cations": 4}, "added_cations_1e14_per_cm2": {"P": 1.81, "Yb": 1.81}, "method": "Learned potentials made this structure. NEP89 quenched the two films, and PET-MAD relaxed them, and then, with every mass set to 25 u, melted the middle of the stack at 5000 K, held it at 3200 K for 4.5 ps, cooled it to 1400 K in 9 ps and then to 100 K, and relaxed it. r²SCAN in VASP at 420 eV (PAW, Γ point, dipole correction) then relaxed it for up to 12 steps, towards 0.12 eV/Å. Atoms tagged 0 stayed where the potentials put them, and those tagged 2 moved as one body. A threshold shift is the vacuum step of a blank, which is the same stack with a layer of HfO₂, less this stack's. The learned potential is poor for open 4f shells, so it melted Lu in place of Yb, and only the DFT relaxation tells the two apart. There Yb is trivalent, with its 4f electrons held in the core, so their levels are left out of the gap. In trials with P alone, at eight cations a cell, no chain of bonds joined the silica to the hafnia in 3 of 16 cells. The shift of such a cell is that of two separate faces with the oxide between them, and not of a bonded gate stack. Our DFT code has no PAW file of Eu, Gd or Yb with 4f in the core, so VASP calculated these cells. The undoped ones are our DFT code's. The blank's layer has as many cations as this one. What HSE06 adds to the blank is taken from a blank with eight. No cell was tested for whether bonds still join the silica to the hafnia.", "check_against_measurements": "At this dose the method failed its check. With La, Al and Y, mean shifts from the blank were 0.165 V off, where predicting no shift gives 0.166, though the three came out in the measured order. From the stack with no layer, which wasn't the check's zero, they were 0.05 V off. The measured values were interpolated or scaled from other doses, and the other elements and quantities are unchecked at this one. No measured shift was compared for P. No measured shift was compared for Yb.", "limits": "There is no silicon channel, gate metal or fixed charge, and the layer was put at the interface by hand. The potentials have no explicit long-range electrostatics. PET-MAD's energies favour large dipoles more than r²SCAN's do, so it probably exaggerates differences between layers. The slab's free faces can set its gap. The melt's height is fixed by an assumed volume for each oxide, which the added thickness mostly repeats.", "note": "This is one small glass. Its step scatters from glass to glass by 0.6 to 1.2 V, depending on the layer, so only the mean of many is a prediction. A state's shares are of its weight inside VASP's PAW spheres, and another division would give other shares.", "zero_of_the_shifts": "The blank only adds HfO₂ to HfO₂, which should shift nothing, yet its vacuum step lies 0.21 ± 0.05 V from that of the stack with no layer, for an unknown cause. So the zero of these shifts is unsure by about that much, and those from the blank were mostly more negative than the measured ones. This layer's mean shift is negative from the blank and positive from the stack with no layer, so the calculation doesn't show which way it moves a threshold.", "threshold_shift_of_all_cells_V": {"mean": -0.205, "standard_error": 0.078, "cells": 126, "mean_from_the_stack_with_no_layer": 0.014}, "r2SCAN": {"vacuum_step_hafnia_less_silica_eV": -0.933, "slab_gap_eV": 4.506, "highest_filled_state_shares": {"O": 0.86, "Si": 0.0, "Hf": 0.05, "Yb": 0.09, "P": 0.0}, "lowest_empty_state_shares": {"O": 0.15, "Si": 0.0, "Hf": 0.84, "Yb": 0.01, "P": 0.0}, "threshold_shift_V": 0.42, "largest_force_left_eV_per_angstrom": 0.108, "dopants": {"P": {"effective_coordination_number": 3.91, "oxygen_bond_angstrom": 1.533, "share_of_its_oxygens_on_Si": 0.5, "share_of_its_oxygens_on_Hf": 0.25}, "Yb": {"effective_coordination_number": 5.53, "oxygen_bond_angstrom": 2.186, "share_of_its_oxygens_on_Si": 0.08, "share_of_its_oxygens_on_Hf": 0.75}}, "Si_O_Si_bridges": 44, "oxygens_on_one_Si": 8, "O_O_bonds": 0}, "structure_from_the_learned_potentials": {"cell_angstrom": [10.5, 10.5, 28.0], "elements": "O O O Si O O Si O O Si Si Si O O Si Si O Si O Si O Si Si Si O O Si O Si O O O Si Si O O Si O O Si O O Si O O O O O O O O O O Si O Si Si O O Si O O O O O O O O Si O O O O Hf Hf O O O O O O O O Hf Hf O O Hf O O O Hf O O O O Hf Hf O O O O Hf O Hf O O O Hf O Hf Hf O O O O O Hf Hf Hf O O O Hf Hf O O Hf O Hf O O O Hf O Hf O O O O Hf O Hf O Yb O P O P Yb O O O O O O", "tags": "011011110011110001000010000011011101011110111101000011001110011110001010212112212221211212111111112222111222212212111221122122111222221121122211111111111111", "positions_angstrom": [[9.99, 1.163, 5.236], [6.355, 8.555, 10.261], [2.337, 8.662, 12.862], [6.334, 0.602, 7.026], [10.11, 8.568, 9.216], [6.284, 4.278, 12.094], [7.818, 3.88, 11.505], [0.785, 9.902, 11.038], [8.33, 4.993, 7.728], [7.31, 4.896, 8.992], [0.593, 1.547, 8.916], [3.747, 7.522, 9.178], [8.373, 9.844, 10.762], [1.21, 2.635, 9.924], [10.016, 8.405, 7.616], [2.273, 7.023, 6.846], [2.165, 5.665, 5.948], [6.062, 7.085, 10.804], [5.89, 4.426, 8.312], [10.462, 2.546, 6.025], [2.137, 4.033, 8.017], [7.879, 7.685, 5.802], [2.476, 4.689, 12.419], [8.198, 4.75, 6.111], [9.816, 9.944, 7.115], [5.176, 10.099, 6.474], [4.969, 8.501, 6.696], [7.59, 0.715, 6.007], [4.684, 0.631, 11.68], [7.12, 6.131, 9.986], [8.616, 7.689, 7.24], [3.404, 3.895, 13.416], [10.482, 5.344, 11.482], [9.882, 9.874, 10.183], [2.608, 6.528, 8.371], [7.806, 3.64, 9.925], [9.007, 10.452, 5.79], [0.864, 4.347, 12.419], [2.802, 4.535, 10.776], [6.95, 9.997, 9.958], [3.242, 0.607, 10.963], [3.49, 7.952, 6.251], [1.324, 7.383, 13.037], [5.276, 3.678, 17.26], [9.796, 0.852, 9.545], [4.62, 10.047, 12.856], [8.546, 9.016, 5.039], [8.958, 4.923, 11.861], [6.987, 0.029, 8.39], [0.841, 7.789, 6.895], [8.214, 6.169, 5.268], [1.482, 3.083, 5.664], [6.194, 7.029, 12.389], [3.581, 9.181, 13.762], [6.249, 7.796, 5.958], [5.566, 3.624, 6.913], [1.71, 4.144, 9.604], [0.329, 7.669, 14.274], [1.747, 0.38, 8.804], [2.477, 4.132, 6.432], [10.492, 2.224, 7.607], [5.919, 0.514, 10.67], [4.546, 6.706, 10.311], [2.892, 8.732, 9.823], [2.463, 6.21, 13.05], [5.664, 2.043, 7.226], [4.088, 3.887, 6.285], [4.992, 8.235, 8.284], [2.188, 10.13, 10.196], [6.736, 4.058, 5.864], [0.387, 5.088, 9.913], [9.41, 3.754, 5.681], [3.634, 0.364, 20.948], [6.765, 9.15, 17.31], [2.222, 5.621, 21.432], [2.658, 6.952, 17.162], [5.008, 5.568, 18.946], [8.842, 2.122, 22.912], [8.844, 9.118, 22.913], [2.483, 5.546, 19.326], [1.107, 0.371, 21.147], [6.358, 3.872, 21.148], [0.785, 9.122, 22.959], [6.255, 7.163, 14.362], [10.138, 0.37, 22.54], [6.106, 3.125, 14.397], [5.609, 5.742, 15.631], [2.223, 9.121, 21.433], [2.65, 3.991, 17.16], [8.843, 5.622, 22.915], [7.372, 8.689, 15.303], [9.123, 3.904, 18.793], [7.734, 2.186, 19.34], [5.33, 0.11, 17.666], [7.732, 5.573, 19.282], [1.456, 1.8, 15.461], [6.472, 5.565, 17.554], [6.532, 2.045, 17.778], [8.886, 7.365, 20.955], [3.593, 9.118, 22.906], [8.886, 0.366, 20.956], [0.784, 2.122, 22.96], [9.176, 7.503, 15.403], [0.054, 4.03, 17.157], [3.737, 7.296, 18.729], [6.359, 0.373, 21.147], [3.633, 3.868, 20.949], [1.105, 3.871, 21.144], [4.886, 7.371, 22.534], [10.257, 8.976, 18.72], [7.474, 9.122, 21.44], [2.221, 2.122, 21.432], [7.802, 0.497, 17.199], [6.032, 2.121, 22.961], [5.008, 2.117, 19.177], [10.261, 2.068, 18.674], [10.312, 5.625, 19.16], [4.886, 0.37, 22.533], [10.138, 3.87, 22.538], [1.249, 2.459, 17.44], [2.449, 2.187, 19.185], [1.108, 7.37, 21.146], [6.359, 7.372, 21.149], [3.916, 3.863, 18.848], [4.886, 3.87, 22.533], [6.033, 5.62, 22.961], [7.639, 2.461, 12.41], [1.224, 5.675, 17.644], [10.31, 6.904, 16.941], [7.473, 2.122, 21.439], [3.591, 2.119, 22.903], [3.593, 5.622, 22.904], [0.786, 5.62, 22.959], [10.138, 7.37, 22.538], [4.004, 1.785, 15.489], [9.205, 7.354, 18.821], [3.635, 7.366, 20.948], [7.868, 7.214, 17.236], [2.979, 9.14, 19.259], [8.883, 3.869, 20.956], [7.473, 5.622, 21.441], [6.032, 9.123, 22.96], [3.752, 0.46, 18.844], [7.63, 9.042, 19.19], [9.186, 0.234, 18.855], [5.054, 2.07, 12.378], [6.199, 2.934, 12.928], [2.535, 0.587, 17.157], [2.749, 0.975, 15.637], [4.272, 3.985, 15.308], [4.479, 8.143, 14.546], [8.115, 6.26, 14.487], [0.31, 6.906, 11.817], [5.385, 7.763, 17.72], [7.714, 3.844, 17.356], [2.776, 10.195, 14.809]]}, "structure_after_r2SCAN": {"cell_angstrom": [10.5, 10.5, 28.0], "elements": "O O O Si O O Si O O Si Si Si O O Si Si O Si O Si O Si Si Si O O Si O Si O O O Si Si O O Si O O Si O O Si O O O O O O O O O O Si O Si Si O O Si O O O O O O O O Si O O O O Hf Hf O O O O O O O O Hf Hf O O Hf O O O Hf O O O O Hf Hf O O O O Hf O Hf O O O Hf O Hf Hf O O O O O Hf Hf Hf O O O Hf Hf O O Hf O Hf O O O Hf O Hf O O O O Hf O Hf O Yb O P O P Yb O O O O O O", "tags": "011011110011110001000010000011011101011110111101000011001110011110001010212112212221211212111111112222111222212212111221122122111222221121122211111111111111", "positions_angstrom": [[9.99, 1.163, 5.236], [6.305, 8.584, 10.305], [2.45, 8.559, 12.78], [6.334, 0.602, 7.026], [10.132, 8.559, 9.212], [6.332, 4.234, 12.18], [7.848, 3.856, 11.518], [0.799, 9.895, 11.043], [8.33, 4.993, 7.728], [7.31, 4.896, 8.992], [0.588, 1.536, 8.915], [3.754, 7.516, 9.185], [8.381, 9.799, 10.752], [1.205, 2.617, 9.927], [10.016, 8.405, 7.616], [2.273, 7.023, 6.846], [2.165, 5.665, 5.948], [6.084, 7.084, 10.802], [5.89, 4.426, 8.312], [10.462, 2.546, 6.025], [2.137, 4.033, 8.017], [7.879, 7.685, 5.802], [2.507, 4.6, 12.437], [8.198, 4.75, 6.111], [9.816, 9.944, 7.115], [5.176, 10.099, 6.474], [4.969, 8.501, 6.696], [7.59, 0.715, 6.007], [4.721, 0.597, 11.674], [7.129, 6.167, 9.934], [8.616, 7.689, 7.24], [3.41, 3.804, 13.466], [10.52, 5.319, 11.476], [9.894, 9.852, 10.19], [2.608, 6.528, 8.371], [7.776, 3.642, 9.935], [9.007, 10.452, 5.79], [0.883, 4.3, 12.411], [2.839, 4.46, 10.79], [6.957, 9.995, 9.957], [3.272, 0.586, 10.969], [3.49, 7.952, 6.251], [1.402, 7.318, 13.024], [5.467, 3.368, 17.222], [9.797, 0.832, 9.549], [4.694, 9.976, 12.817], [8.546, 9.016, 5.039], [8.989, 4.908, 11.824], [6.987, 0.029, 8.39], [0.841, 7.789, 6.895], [8.214, 6.169, 5.268], [1.482, 3.083, 5.664], [6.317, 6.943, 12.366], [3.723, 9.003, 13.689], [6.249, 7.796, 5.958], [5.566, 3.624, 6.913], [1.736, 4.116, 9.61], [0.432, 7.607, 14.281], [1.75, 0.375, 8.807], [2.477, 4.132, 6.432], [10.492, 2.224, 7.607], [5.951, 0.544, 10.651], [4.557, 6.704, 10.324], [2.898, 8.73, 9.811], [2.506, 6.12, 13.048], [5.664, 2.043, 7.226], [4.088, 3.887, 6.285], [4.992, 8.235, 8.284], [2.2, 10.124, 10.202], [6.736, 4.058, 5.864], [0.428, 5.075, 9.907], [9.41, 3.754, 5.681], [3.884, 0.032, 20.914], [6.94, 8.85, 17.317], [2.471, 5.289, 21.399], [2.836, 6.608, 17.14], [5.206, 5.261, 18.872], [9.092, 1.791, 22.879], [9.094, 8.786, 22.88], [2.692, 5.211, 19.304], [1.356, 0.04, 21.114], [6.607, 3.541, 21.114], [1.034, 8.79, 22.926], [6.395, 6.934, 14.344], [10.388, 0.039, 22.506], [6.2, 2.956, 14.41], [5.772, 5.513, 15.633], [2.472, 8.789, 21.4], [2.825, 3.673, 17.152], [9.093, 5.291, 22.882], [7.487, 8.409, 15.314], [9.326, 3.585, 18.78], [7.948, 1.865, 19.313], [5.529, -0.173, 17.643], [7.943, 5.252, 19.245], [1.521, 1.445, 15.497], [6.676, 5.232, 17.513], [6.73, 1.734, 17.767], [9.135, 7.034, 20.922], [3.842, 8.787, 22.872], [9.136, 0.035, 20.923], [1.034, 1.79, 22.927], [9.312, 7.254, 15.407], [0.248, 3.695, 17.201], [3.918, 6.98, 18.7], [6.608, 0.042, 21.114], [3.882, 3.536, 20.916], [1.354, 3.539, 21.111], [5.135, 7.039, 22.501], [10.43, 8.631, 18.596], [7.724, 8.79, 21.407], [2.47, 1.79, 21.399], [7.985, 0.185, 17.194], [6.282, 1.79, 22.928], [5.214, 1.814, 19.143], [10.464, 1.734, 18.679], [10.515, 5.321, 19.154], [5.135, 0.038, 22.5], [10.388, 3.539, 22.505], [1.443, 2.13, 17.466], [2.669, 1.864, 19.176], [1.357, 7.039, 21.113], [6.609, 7.041, 21.116], [4.124, 3.556, 18.826], [5.135, 3.539, 22.5], [6.282, 5.289, 22.928], [7.697, 2.408, 12.378], [1.395, 5.349, 17.634], [10.444, 6.495, 16.871], [7.722, 1.79, 21.406], [3.84, 1.788, 22.87], [3.842, 5.291, 22.871], [1.035, 5.288, 22.926], [10.388, 7.038, 22.505], [4.058, 1.587, 15.362], [9.382, 7.016, 18.786], [3.884, 7.035, 20.915], [8.023, 6.91, 17.219], [3.184, 8.829, 19.231], [9.133, 3.538, 20.923], [7.723, 5.29, 21.408], [6.282, 8.792, 22.927], [3.965, 0.147, 18.826], [7.842, 8.721, 19.18], [9.38, -0.099, 18.822], [5.096, 2.029, 12.389], [6.266, 2.844, 12.94], [2.787, 0.341, 17.135], [2.871, 0.71, 15.603], [4.368, 3.778, 15.342], [4.644, 7.947, 14.423], [8.267, 6.064, 14.412], [0.364, 6.875, 11.816], [5.532, 7.526, 17.722], [7.91, 3.529, 17.348], [2.921, 9.916, 14.82]]}, "run_times": ["melt and quench of 2 cells with the learned potential PET-MAD, 64 runs (156 atoms): 1,892 to 5,159 s each on 4 vCPUs (AMD EPYC, Intel Xeon).", "r²SCAN relaxation in VASP, 128 runs (156 atoms): 728 to 9,802 s each on 16 vCPUs (AMD EPYC, Intel Xeon).", "HSE06 single point in VASP, 4 runs (156 atoms): 1,035 to 1,265 s each on 16 vCPUs (AMD EPYC, Intel Xeon)."]}